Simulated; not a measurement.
{"formula": "BaLaPd2Sn4", "space_group": "Amm2", "property": "Mössbauer parameters", "of": {"nucleus": "119Sn"}, "method": {"name": "r²SCAN", "program": "dft", "known_error": "In our tests its isomer shifts missed 27 measured ones by 0.12 mm/s on average, and its splittings were typically a quarter off, and too large for tin(II)."}, "notes": ["The parameters are for atoms at rest. Velocities are for the γ ray of 23.87 keV. The splitting has the sign of eQVzz, for the excited level's tabulated quadrupole moment Q of −132 mb (Stone, IAEA, INDC(NDS)-0833, 2021). A site's number counts its element's sites in the structure's order.", "The isomer shift is against CaSnO₃ or SnO₂, from the density at the nucleus by a straight line that is fitted to the measured shifts of 27 sites. How well it ranks similar crystals hasn't been tested.", "Spin–orbit coupling is left out, which can move the gradients at and beside Sn. In our tests it moved some heavy elements' by next to nothing, and Bi's in Bi₂Se₃ by over half."], "structure": {"cell": {"a": 4.675, "b": 4.699, "c": 19.427}, "sites": [["Ba", "2a", 0, 0, 0], ["La", "2b", 0.5, 0, 0.2207], ["Pd", "2a", 0, 0, 0.7859], ["Pd", "2b", 0.5, 0, 0.4277], ["Sn", "2a", 0, 0, 0.3568], ["Sn", "2a", 0, 0, 0.6527], ["Sn", "2b", 0.5, 0, 0.5679], ["Sn", "2b", 0.5, 0, 0.8557]], "relaxed_in": "r²SCAN", "starting_structure": "a calculated one from the Open Quantum Materials Database"}, "values": {"sites": {"Sn1": {"isomer_shift_mm_per_s": 1.87, "quadrupole_splitting_mm_per_s": 1.3, "Vzz_1e21_V_per_m2": -15.6, "asymmetry": 0.15, "Vzz_axis": "along c"}, "Sn2": {"isomer_shift_mm_per_s": 1.93, "quadrupole_splitting_mm_per_s": -0.76, "Vzz_1e21_V_per_m2": 9.18, "asymmetry": 0.12, "Vzz_axis": "along a"}, "Sn3": {"isomer_shift_mm_per_s": 2.06, "quadrupole_splitting_mm_per_s": -0.72, "Vzz_1e21_V_per_m2": 8.35, "asymmetry": 0.51, "Vzz_axis": "along a"}, "Sn4": {"isomer_shift_mm_per_s": 1.87, "quadrupole_splitting_mm_per_s": 1.27, "Vzz_1e21_V_per_m2": -15.3, "asymmetry": 0.13, "Vzz_axis": "along c"}}, "mean_isomer_shift_mm_per_s": 1.93}, "ground_state": {"method": "r²SCAN", "program": "dft", "energy_above_hull_meV_per_atom": 9, "magnetic_order": "none"}, "notes_on_the_results": {"notes": ["By Löwdin's projections, Sn1's valence shell holds 1.39 s and 2.73 p electrons, of which the p orbital along the axis of Vzz holds 1.05 electrons, and the two across it 0.84 each on average; Sn2's valence shell holds 1.38 s and 2.87 p electrons, of which the p orbital along the axis of Vzz holds 0.85 electrons, and the two across it 1.01 each on average; Sn4's valence shell holds 1.39 s and 2.74 p electrons, of which the p orbital along the axis of Vzz holds 1.06 electrons, and the two across it 0.84 each on average. These counts move charge from anions to cations, so they compare only between sites with like neighbours, and to about 0.03 electron. In our tests such counts followed large changes of a gradient, but not always those of about 10%. In a few test crystals an s electron was worth about +3.6 mm/s of shift, and a p electron −0.4."]}, "run_times": {"this_property": ["r²SCAN single point with electric field gradients, 2 runs (8 atoms): 32 s (896 k-points) and 46 s (1,872 k-points) on 16 vCPUs (AMD EPYC).", "r²SCAN single point (8 atoms, 432 k-points): 62 s on 4 vCPUs (AMD EPYC).", "Together these used 25 vCPU-minutes."]}}